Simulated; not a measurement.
{"formula": "CrTaTe4", "space_group": "C2/m", "property": "band gap", "method": {"name": "HSE06, without phonons or spin–orbit coupling", "program": "dft", "known_error": "In our tests HSE06 left no gap in two magnets that are measured to have one of about 1 eV or more."}, "notes": ["The calculation keeps the crystal's symmetry, so it could miss a gap that needs orbitals or charges to order, or atoms to pair.", "The remaining notes are on the crystal's structure and ground state.", "r²SCAN+rVV10 can give a metal moments that are too large, or that the real one lacks, and can choose the wrong order."], "values": {"band_gap_eV": 0.0}, "structure": {"cell": {"a": 14.995, "b": 3.773, "c": 6.525, "beta": 115.72}, "sites": [["Cr", "2a", 0, 0, 0], ["Ta", "2d", 0, 0.5, 0.5], ["Te", "4i", 0.1268, 0, 0.4518], ["Te", "4i", 0.376, 0, 0.0377]], "relaxed_in": "r²SCAN+rVV10", "starting_structure": "a calculated one from the Alexandria database"}, "ground_state": {"method": "r²SCAN+rVV10", "program": "dft", "energy_above_hull_meV_per_atom": 18, "band_gap_eV": 0.0, "band_gap_with_spin_orbit_eV": 0.0, "magnetic_order": "antiferromagnetic"}, "notes_on_the_results": {"notes": ["The valence and conduction bands overlap, by at least 0.44 eV.", "The remaining notes are on the crystal's structure and ground state.", "Spin–orbit coupling takes the ground state's density of states at the Fermi level from 0.13 to 0.17 per eV per atom."]}, "run_times": {"this_property": ["HSE06 single point with band energies (12 atoms, 48 k-points, bands at 7 k-points, spin-polarised): 87 s on 16 vCPUs (AMD EPYC).", "HSE06 single point with band energies (12 atoms, 48 k-points, bands at 7 k-points, spin-polarised): 62 s on 32 vCPUs (AMD EPYC).", "PBEsol+U single point, 6 runs (12 atoms, 12 k-points, spin-polarised): 8 to 14 s each on 4 vCPUs (AMD EPYC), summing to 65 s.", "PBEsol+U search for the lowest filling of the orbitals (12 atoms, 12 k-points, spin-polarised, light settings): 20 s on 4 vCPUs (AMD EPYC).", "Together these used 62 vCPU-minutes."]}}